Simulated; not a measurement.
{"series": "Defects on N's site in cubic BN, at a charge of 0, as scatterers of heat", "what_changes": "the guest", "about": "These values are gathered from the members' own records, and the series may have further members that aren't given here. A pair of members is compared in the methods that have both. The methods disagree on it if two put it in opposite orders, each by more than any stated margin, and it's otherwise too close to tell if one is within that margin. Signs are counted likewise. A percentage is null where the mean size is within the margin. Agreement between methods doesn't show that they're right.", "quantities": [{"quantity": "the thermal resistivity that 1e20 defects per cm³ add at 300 K, in m K/kW", "methods_and_checks": ["Each value is from VASP's force constants in that method, our T-matrix for one defect, and phono3py's Boltzmann equation, with our own sum over the three lowest branches. HSE06 and PBEsol take part of their force constants from r²SCAN, so the three aren't independent. Scattering by free carriers is left out, and for dopants that give them the measured added resistivity is typically four times r²SCAN's. For other impurities r²SCAN's is typically off by a factor of 1.6, either way. Both missed our pass mark of 1.5. Defects nearly always lower the conductivity, so the tally of signs says little here."], "members": [{"member": "H", "note": "It's rough in HSE06 and PBEsol, for a reason that its own record gives. In r²SCAN the guest has moved 0.7 Å off the site of the N that it replaces, so it isn't a plain substitution.", "r²SCAN": 2.5, "HSE06": 2.27, "PBEsol": 2.64}, {"member": "F", "note": "It's rough in every method, for a reason that its own record gives.", "r²SCAN": 1.98, "HSE06": 1.93, "PBEsol": 1.53}, {"member": "P", "r²SCAN": 0.781, "HSE06": 0.739, "PBEsol": 0.794}, {"member": "Cl", "r²SCAN": 1.8, "HSE06": 1.64, "PBEsol": 1.85}, {"member": "As", "r²SCAN": 1.88, "HSE06": 1.77, "PBEsol": 1.81}], "agreement": {"all methods": {"on_each_member's_sign": {"agree": 5, "disagree": 0}, "on_each_pair's_order": {"agree": 7, "disagree": 3}}, "HSE06 against r²SCAN": {"on_each_member's_sign": {"agree": 5, "disagree": 0}, "on_each_pair's_order": {"agree": 10, "disagree": 0}, "mean_difference": -0.118, "mean_absolute_difference_as_percent_of_the_mean_size": 6.6, "mean_absolute_difference_in_changes_between_members_as_percent_of_their_mean_size": 13.4}, "PBEsol against r²SCAN": {"on_each_member's_sign": {"agree": 5, "disagree": 0}, "on_each_pair's_order": {"agree": 7, "disagree": 3}, "mean_difference": -0.0634, "mean_absolute_difference_as_percent_of_the_mean_size": 8.1, "mean_absolute_difference_in_changes_between_members_as_percent_of_their_mean_size": 35.9}}}, {"quantity": "the fall in the conductivity, as a mean over directions, at 300 K with 1e20 defects per cm³, in per cent", "methods_and_checks": ["Each value is from VASP's force constants in that method, our T-matrix for one defect, and phono3py's Boltzmann equation, with our own sum over the three lowest branches. HSE06 and PBEsol take part of their force constants from r²SCAN, so the three aren't independent. Scattering by free carriers is left out, and for dopants that give them the measured added resistivity is typically four times r²SCAN's. For other impurities r²SCAN's is typically off by a factor of 1.6, either way. Both missed our pass mark of 1.5. Defects nearly always lower the conductivity, so the tally of signs says little here."], "members": [{"member": "H", "note": "It's rough in HSE06 and PBEsol, for a reason that its own record gives. In r²SCAN the guest has moved 0.7 Å off the site of the N that it replaces, so it isn't a plain substitution.", "r²SCAN": 66.4, "HSE06": 66.6, "PBEsol": 69.0}, {"member": "F", "note": "It's rough in every method, for a reason that its own record gives.", "r²SCAN": 60.9, "HSE06": 62.9, "PBEsol": 56.4}, {"member": "P", "r²SCAN": 38.1, "HSE06": 39.4, "PBEsol": 40.1}, {"member": "Cl", "r²SCAN": 58.7, "HSE06": 59.0, "PBEsol": 61.0}, {"member": "As", "r²SCAN": 59.7, "HSE06": 60.9, "PBEsol": 60.5}], "agreement": {"margin": 1.0, "all methods": {"on_each_member's_sign": {"agree": 5, "disagree": 0}, "on_each_pair's_order": {"agree": 7, "disagree": 2, "too_close_to_tell": 1}}, "HSE06 against r²SCAN": {"on_each_member's_sign": {"agree": 5, "disagree": 0}, "on_each_pair's_order": {"agree": 9, "disagree": 0, "too_close_to_tell": 1}, "mean_difference": 1.0, "mean_absolute_difference_as_percent_of_the_mean_size": 1.8, "mean_absolute_difference_in_changes_between_members_as_percent_of_their_mean_size": 7.8}, "PBEsol against r²SCAN": {"on_each_member's_sign": {"agree": 5, "disagree": 0}, "on_each_pair's_order": {"agree": 7, "disagree": 2, "too_close_to_tell": 1}, "mean_difference": 0.64, "mean_absolute_difference_as_percent_of_the_mean_size": 4.3, "mean_absolute_difference_in_changes_between_members_as_percent_of_their_mean_size": 26.7}}}, {"quantity": "the guest's mean stiffness against being moved alone, as a change in per cent from that of the atom that it replaces", "methods_and_checks": ["Each value is from VASP's force constants in that method, our T-matrix for one defect, and phono3py's Boltzmann equation, with our own sum over the three lowest branches. HSE06 and PBEsol take part of their force constants from r²SCAN, so the three aren't independent. Scattering by free carriers is left out, and for dopants that give them the measured added resistivity is typically four times r²SCAN's. For other impurities r²SCAN's is typically off by a factor of 1.6, either way. Both missed our pass mark of 1.5."], "members": [{"member": "H", "note": "It's rough in HSE06 and PBEsol, for a reason that its own record gives. In r²SCAN the guest has moved 0.7 Å off the site of the N that it replaces, so it isn't a plain substitution.", "r²SCAN": -61.0, "HSE06": -62.0, "PBEsol": -64.0}, {"member": "F", "note": "It's rough in every method, for a reason that its own record gives.", "r²SCAN": -86.0, "HSE06": -86.0, "PBEsol": -90.0}, {"member": "P", "r²SCAN": 30.0, "HSE06": 26.0, "PBEsol": 26.0}, {"member": "Cl", "r²SCAN": -26.0, "HSE06": -27.0, "PBEsol": -28.0}, {"member": "As", "r²SCAN": 33.0, "HSE06": 29.0, "PBEsol": 29.0}], "agreement": {"margin": 2.0, "all methods": {"on_each_member's_sign": {"agree": 5, "disagree": 0}, "on_each_pair's_order": {"agree": 10, "disagree": 0}}, "HSE06 against r²SCAN": {"on_each_member's_sign": {"agree": 5, "disagree": 0}, "on_each_pair's_order": {"agree": 10, "disagree": 0}, "mean_difference": -2.0, "mean_absolute_difference_as_percent_of_the_mean_size": 4.2, "mean_absolute_difference_in_changes_between_members_as_percent_of_their_mean_size": 3.3}, "PBEsol against r²SCAN": {"on_each_member's_sign": {"agree": 5, "disagree": 0}, "on_each_pair's_order": {"agree": 10, "disagree": 0}, "mean_difference": -3.4, "mean_absolute_difference_as_percent_of_the_mean_size": 7.2, "mean_absolute_difference_in_changes_between_members_as_percent_of_their_mean_size": 1.5}}}]}